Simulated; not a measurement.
{"material": "amorphous Sb₃₃Sn₁₅Se₅₂", "nominal_atomic_percent": {"Sb": 33.0, "Se": 52.0, "Sn": 15.0}, "how_its_cells_were_made": "A learned potential (a NEP) cooled 6 melts of about 100 atoms (starting temperature 1200 K) at 0.7 to 2.1 K/ps, under 0.3 GPa, and another, PET-MAD, annealed them. VASP, in r²SCAN+rVV10 without spin, then relaxed each glass's atoms and volume at 0 K. The melts were cooled under a load, which was chosen to bring six trial glasses near their measured densities. So fast a quench leaves more disorder than a real glass has, and the composition may really crystallise or unmix.", "remarks": ["Some of these results are doubtful; see the notes after them."], "cell": "Number 3 of 5. One cell's values scatter about the glass's.", "atoms_in_the_cell": {"Sb": 34, "Se": 53, "Sn": 15}, "structure": {"method": "A learned potential's quench, last relaxed in r²SCAN+rVV10 by our DFT code.", "cubic_cell_side_angstrom": 14.537, "positions_angstrom": {"Sb": [[5.5, 7.0, 6.55], [9.27, 0.78, 6.35], [9.14, 0.72, 13.75], [3.0, 0.23, 9.21], [6.37, 10.09, 1.63], [1.5, 1.65, 5.81], [10.91, 0.48, 9.35], [12.42, 13.83, 1.35], [7.76, 4.68, 13.66], [5.22, 10.71, 11.9], [11.92, 6.07, 6.56], [4.09, 6.16, 2.02], [14.37, 7.31, 3.02], [10.0, 10.18, 8.61], [8.33, 13.37, 3.09], [11.87, 8.61, 11.67], [11.95, 2.18, 3.76], [7.69, 4.56, 3.91], [3.22, 10.27, 0.66], [6.71, 7.29, 12.83], [3.59, 8.38, 11.07], [13.6, 14.16, 8.41], [2.76, 8.89, 8.3], [5.28, 3.17, 4.83], [9.49, 4.94, 9.97], [5.68, 2.87, 7.69], [13.91, 7.54, 0.13], [1.88, 14.44, 1.25], [0.54, 11.64, 11.3], [1.29, 4.02, 12.51], [0.42, 7.4, 9.1], [11.77, 8.5, 3.1], [5.36, 1.2, 0.0], [14.48, 12.54, 4.59]], "Se": [[11.47, 3.19, 9.57], [5.11, 0.31, 7.65], [10.14, 5.65, 12.39], [10.19, 3.04, 5.51], [2.49, 2.6, 8.16], [9.13, 12.54, 9.27], [7.85, 5.98, 6.11], [13.64, 4.8, 3.28], [11.43, 14.43, 11.77], [2.23, 5.62, 9.73], [5.1, 12.12, 9.77], [7.47, 13.41, 12.91], [9.39, 9.08, 10.89], [7.17, 0.48, 4.86], [3.9, 5.3, 5.43], [10.46, 6.4, 2.32], [7.61, 3.13, 11.56], [3.89, 1.33, 2.16], [11.3, 8.54, 5.69], [7.55, 1.52, 1.3], [6.66, 6.51, 2.44], [4.6, 10.97, 5.76], [12.51, 10.94, 10.57], [2.18, 12.37, 2.87], [13.74, 5.32, 11.76], [10.14, 13.08, 0.36], [11.33, 9.53, 14.06], [8.89, 11.7, 5.14], [13.07, 11.49, 2.39], [4.28, 1.06, 11.35], [14.14, 12.46, 13.76], [1.67, 6.25, 14.43], [8.91, 10.02, 2.02], [14.49, 6.41, 6.63], [8.14, 2.27, 8.18], [13.57, 1.63, 6.72], [10.8, 2.59, 1.49], [11.32, 14.19, 3.84], [12.51, 12.37, 6.86], [1.59, 11.18, 8.59], [4.97, 3.78, 14.03], [1.87, 13.72, 6.43], [3.33, 11.99, 13.17], [0.36, 1.07, 3.02], [7.68, 9.36, 7.62], [5.94, 7.06, 10.42], [3.11, 8.24, 3.32], [11.25, 6.79, 8.91], [5.9, 12.56, 2.22], [0.2, 2.75, 0.04], [0.96, 9.25, 12.06], [0.59, 10.12, 5.09], [0.18, 1.92, 11.07]], "Sn": [[4.0, 7.67, 14.09], [6.69, 14.32, 10.38], [4.92, 3.76, 11.21], [1.47, 3.56, 2.27], [8.55, 8.98, 4.91], [13.86, 10.08, 7.48], [12.38, 4.66, 0.82], [0.28, 10.31, 0.46], [6.86, 11.94, 7.09], [4.17, 13.38, 4.55], [12.36, 3.0, 12.18], [9.3, 7.92, 0.32], [5.45, 8.94, 4.25], [0.09, 3.88, 9.12], [9.96, 12.01, 11.97]]}}, "density": {"method": "The volume that VASP's r²SCAN+rVV10 gave after the learned potential's quench.", "known_error": "It was about 4% under the measured density in 32 chalcogenide glasses and films.", "g_per_cm3": 5.46}, "thermal_conductivity": {"method": "Calculated by the harmonic theory of Allen and Feldman, in r²SCAN+rVV10 without spin, by our plane-wave PAW DFT code. That relaxed the cell's atoms again at its volume, to 0.003 eV/Å, and found its force constants by perturbation theory, at 300 eV and Γ. They were interpolated to 4×4×4 wavevectors, with the long-ranged forces of the Born charges. A mode's diffusivity sums its couplings to the others by the heat flux, and we gave that sum's delta function a Gaussian's standard deviation of 0.32 meV, which is four spacings of the lower half of the modes. The modes have Bose–Einstein statistics, and the structure is frozen at every temperature. Anharmonicity, the long free paths of sound waves, any electrons' heat and a film's interfaces are left out.", "known_error": "It usually reads low, and it failed its check on changes. For about 35 chalcogenide glasses and films at room temperature, it gave a median of about 0.75 of the measured value, and 0.6 to 1.15 for eight in ten. Most bulk selenides read about 0.7, as did Ge₂Sb₂Te₅, the best-measured film, while one laboratory's films and two Te-rich glasses mostly read high. It followed the changes among bulk Ge–Ga–Se glasses, but among like tellurides it did worse than assuming none. Other temperatures are unchecked, and many such glasses soften or crystallise below 600 K.", "at_300_k_w_per_m_k": 0.182, "along_x_y_and_z_at_300_k_w_per_m_k": [0.183, 0.175, 0.188], "by_temperature_w_per_m_k": {"100 K": 0.164, "150 K": 0.174, "200 K": 0.179, "250 K": 0.181, "300 K": 0.182, "400 K": 0.183, "500 K": 0.184, "600 K": 0.184}}, "dielectric_response": {"method": "Perturbation theory in r²SCAN+rVV10 by our DFT code, on one shifted k-point, with the ions' part from the harmonic modes at Γ. One soft mode can dominate that part in a cell.", "known_error": "These weren't checked against measurements, and defect levels in a quenched cell's gap can inflate them. In 99 chalcogenide cells the electronic constant was a median 6% above that of a method in VASP, and the static one 9%. In this cell, the program warned that the k-points may be too few for this response.", "electronic_dielectric_constant": 13.5, "static_dielectric_constant": 43.3, "mean_born_charges_e": {"Sb": 2.6, "Se": -2.51, "Sn": 2.99}}, "notes_on_the_results": {"remarks": ["1 of the 6 melts showed Bragg peaks at first, and ended amorphous only when cooled again, faster.", "1 of the 6 melts ended with crystallites or stacked layers, and is left out."]}, "run_times": ["r²SCAN+rVV10 relaxation, perturbation theory with a field and Allen–Feldman sums in our DFT code (102 atoms): 1,170 s on 16 vCPUs (AMD EPYC)."]}